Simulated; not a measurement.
{"formula": "Bi2ZnVO6", "space_group": "P4mm", "property": "relaxed structure and formation energy", "method": {"name": "r²SCAN+U (U = 1 eV on V)", "program": "dft", "known_error": "On oxides and halides with a U in our tests, it missed measured formation enthalpies by 0.03 eV per atom and volumes by 1% on average. Its competing phases and elements may have used any of our builds. Put on one zero, their energies agreed within 0.13 meV per atom in nine of ten, but about one magnetic run in fifty ended in another state."}, "notes": ["A learned potential took the relaxation's first steps, and DFT finished it. No distortion of lower symmetry was looked for, except any that an order of spins or orbitals brings, so the crystal may be unstable against one.", "The values with spin–orbit coupling rest on a further run, with no atom moved and the spins started along c. All the others leave it out. In our tests on four compounds of Pb, formation energies lay 0.12 eV per atom below measured enthalpies on average without the coupling, and 0.03 below with it.", "The hull is built from a list of measured and predicted phases of these elements, in the same method. Most of those were relaxed by a learned potential and then loosely by DFT, which in a few left the potential's cell as it was.", "The energies of the metals with a U, and of O₂, F₂ and Cl₂, each have a shift that is fitted to measured formation enthalpies.", "A label such as O1 counts that element's sites, in the structure's order.", "The formation energy is relative to rhombohedral Bi, hcp Zn, V's fitted energy and O₂'s fitted energy.", "Our list of phases has no other structure of this formula, so none was compared.", "Its gap is called direct or indirect in the zone of the magnetic cell, which is twice as large as the crystal's primitive cell and folds its bands.", "In our tests on six oxides and oxyhalides of Ti or V with one d electron, the gap in r²SCAN with a U was 0.1 to 0.7 eV too narrow in three, but about 0.8 too wide in the three whose measured gaps are only 0.1 to 0.2 eV.", "With spin–orbit coupling a gap in r²SCAN+U is usually too narrow, so it needn't be nearer the real one than the gap without.", "r²SCAN+U can choose the wrong magnetic order, or give one to a crystal that really has none.", "A U can give moments to a compound with one d electron that really has none, as it does the metal SrVO₃, and VO₂, whose ions really pair."], "caution": "Some of these results are doubtful; see the notes after them.", "values": {"formation_energy_eV_per_atom": -1.776, "energy_above_hull_meV_per_atom": 39, "band_gap_eV": 1.49, "gap_is_direct": false, "least_direct_gap_eV": 1.64, "density_g_per_cm3": 7.83, "volume_Å3_per_atom": 13.37, "magnetic_order": "antiferromagnetic", "kind_of_order_is_decided_in_this_method": true, "net_moment_μB_per_formula_unit": 0.0, "formation_energy_with_spin_orbit_eV_per_atom": -1.684, "band_gap_with_spin_orbit_eV": 1.24, "dimensions_of_bonding": 3, "is_polar": true, "nearest_neighbours_Å": {"V–O": 1.69, "Zn–O": 1.88, "Bi–O": 2.28}, "neighbours": {"Bi": "8 O (4 at 2.28, 2 at 2.75 and 2 at 2.86 Å)", "Zn": "5 O (1 at 1.88 and 4 at 2.10 Å) [ZnO₅ square pyramid]", "V": "5 O (1 at 1.69 and 4 at 1.92 Å) [VO₅ square pyramid]", "O1": "1 Zn at 1.88 Å and 4 Bi at 2.75 Å", "O2": "1 V at 1.69 Å and 4 Bi at 2.86 Å", "O3": "1 V at 1.92 Å, 1 Zn at 2.10 Å and 2 Bi at 2.28 Å"}, "shortest_distances_of_other_pairs_Å": {"Bi–V": 3.32, "Bi–Zn": 3.4, "Bi–Bi": 3.71, "Zn–V": 3.72}, "lowest_mixture_of_other_formulas": [{"formula": "Bi6V3O16", "space_group": "Pnma", "share_of_atoms": 0.761, "formation_energy_eV_per_atom": -1.861, "structure_is_from": "the Materials Project"}, {"formula": "ZnO", "space_group": "P6_3mc", "share_of_atoms": 0.191, "formation_energy_eV_per_atom": -1.71, "structure_is_from": "the Materials Project"}, {"formula": "ZnV2O4", "space_group": "I4_1/a", "share_of_atoms": 0.03, "formation_energy_eV_per_atom": -2.34, "structure_is_from": "the Materials Project"}, {"formula": "Bi", "share_of_atoms": 0.017}], "energy_above_that_mixture_meV_per_atom": 39}, "structure": {"cell": {"a": 5.254, "c": 4.845}, "sites": [["Bi", "2c", 0.5, 0, 0], ["Zn", "1a", 0, 0, 0.445], ["V", "1b", 0.5, 0.5, 0.4199], ["O", "1a", 0, 0, 0.8332], ["O", "1b", 0.5, 0.5, 0.768], ["O", "4d", 0.2601, 0.2601, 0.2728]], "relaxed_in": "r²SCAN+U (U = 1 eV on V)", "before_relaxation": {"source": "a calculated one from the Alexandria database", "space_group": "P4mm", "cell": {"a": 5.304, "c": 4.982}, "sites": [["Bi", "2c", 0.5, 0, 0], ["Zn", "1a", 0, 0, 0.4454], ["V", "1b", 0.5, 0.5, 0.416], ["O", "1a", 0, 0, 0.8281], ["O", "1b", 0.5, 0.5, 0.7636], ["O", "4d", 0.2592, 0.2592, 0.2689]]}}, "notes_on_the_results": {"notes": ["Through its 8 O, Bi shares faces with 4 Bi, edges with 2 Zn and 2 V, and corners with 4 Bi, 2 Zn and 2 V. Through its 5 O, Zn shares edges with 4 Bi, and corners with 4 Bi and 4 V. Through its 5 O, V shares edges with 4 Bi, and corners with 4 Bi and 4 Zn.", "The strongest bonds, judged by their lengths, form layers, but the longer bonds between those, of which the shortest is Bi–O at 2.75 Å, add up to enough for the network to count as three-dimensional.", "Occupations of the d shells' natural orbitals, out of 1 for each spin, with U = 1 eV on V: V, majority 0.98, 0.33, 0.28 × 3 and minority 0.28, 0.27, 0.23 × 2, 0.09.", "The electrons with a U may settle in several states, and this is the lowest that a search found in this cell."]}, "run_times": {"relaxation_and_ground_state": ["The learned potential PET-OMat, first guess at the structure, which DFT may not use (10 atoms): 9 s on 4 vCPUs (AMD EPYC).", "r²SCAN+U single point, 13 runs: from 7 s (10 atoms, 48 k-points, light settings) to 15 s (20 atoms, 24 k-points, spin-polarised, light settings) on 4 vCPUs (AMD EPYC), summing to 2.3 min.", "r²SCAN+U search for the lowest filling of the orbitals, 2 runs (spin-polarised, light settings): 7 s (10 atoms, 3×3×3 k-mesh) and 8 s (20 atoms, 2×2×2 k-mesh) on 4 vCPUs (AMD EPYC).", "r²SCAN+U relaxation (10 atoms, 72 k-points, spin-polarised, 8 steps): 26 s on 4 vCPUs (AMD EPYC).", "r²SCAN+U relaxation, 2 runs (spin-polarised, 2 steps): 10 s (10 atoms, 288 k-points) and 18 s (20 atoms, 144 k-points) on 16 vCPUs (AMD EPYC).", "r²SCAN+U single point with band energies, 2 runs (20 atoms, 144 k-points, spin-polarised): 12 s (bands at 7 k-points) and 60 s (bands at 37 k-points) on 16 vCPUs (AMD EPYC).", "r²SCAN+U single point with band energies (20 atoms, 3×3×3 k-mesh, bands at 10 k-points, spin-polarised): 20 s on 4 vCPUs (AMD EPYC).", "r²SCAN+U+SOC single point with band energies, 2 runs (20 atoms, 3×3×3 k-mesh): 16 s (bands at 10 k-points) and 24 s (with a search for the band edges over many further k-points) on 16 vCPUs (AMD EPYC).", "Together these used 51 vCPU-minutes."]}}